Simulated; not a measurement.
{"title": "Selective deposition: a molecule's loss from a full layer of iPrOH [isopropanol] on bare TiN(100), by heat", "notation": "A star marks what is bound to the surface. Where an atom or a bond is called the face's, it may be the layer's.", "scope": "Only a few sorts of loss were searched, and “the by-product” is whatever leaves the layer. The molecule's going back as it came isn't among them. What a scission leaves on the metal wasn't followed further. No other isomer of what leaves was searched.", "series": [{"series": "Selective deposition: a molecule's loss from a layer of iPrOH [isopropanol] on each surface, by heat", "what_changes": "the surface"}, {"series": "Selective deposition: a molecule's loss from a layer of each inhibitor on bare TiN(100), by heat", "what_changes": "the inhibitor"}], "method": {"slab": "The slab was cut from the bulk crystal, with 4 atomic layers. The lowest 2 are held at the bulk's places. Its pattern was then repeated in a wider cell. It carries a layer of C₃H₇O from iPrOH, held by O–Ti bonds (iPrOH → C₃H₇O* + ½ H₂), with 9 in the cell, or 5.0 per nm². Learned potentials proposed that packing, and it's full by our own criterion. For each sort of loss up to three molecules were tried, from the half that the potential finds better held (or the nearest pairs, for a disulfide), and the easiest is given. A weaker one may go sooner, and the last ones later. For this record DFT relaxed all but the 80 held atoms of the slab's 259 (Ti₈₀C₂₇H₆₃N₈₀O₉), in a periodic cell of 13.36 by 13.36 Å at 90° (1.78 nm²) that is 27.5 Å high.", "dft": "Plane-wave PAW DFT, with a cutoff of 540 eV (around which the plane waves fade out), a 2×2 mesh of k-points shifted from Γ by 0.5 and 0.5 of a step, Gaussian smearing of 0.2 eV and a dipole correction. Each gas is one molecule in a box, at the same cutoff. Structures were converged on r²SCAN+rVV10's own forces, to 0.03 eV/Å unless a doubt says otherwise, by our optimiser, in which a learned potential only chooses the next point. Each energy is then a single point with a search for lower electronic states, magnetic ones included. The values in optB88-vdW, rev-vdW-DF2 and RPBE are such single points on r²SCAN+rVV10's structures, and not those methods' own minima or saddles. RPBE has no dispersion term, so can put a state that dispersion binds, as it does a large adsorbed molecule, far too high.", "search_for_reactions": "The sorts of reaction were chosen by rule, from the molecule's groups and the face's sites. Each was searched with the potential PET-MAD (PET-MAD-S 1.6, learned from r²SCAN without spin), with D3(BJ) added, from many conformers at a few sites of each kind, by climbing from half-made bonds and by driving them. DFT followed the likeliest paths of the likeliest sorts, going by their tops and by how firmly their products are held. A product is its own path's, and a lower one may lie at another site. A saddle has a negative curvature in DFT, and was followed down on both sides. No barrier was searched for between the layer and a path's own start. A lower path, or another reaction altogether, may exist.", "warnings": "The optimiser's points go through the program's interface for dynamics, which can warn of a trajectory's energy whenever the search jumps to an unrelated structure. A real change of electronic state at a given structure shows against its single point, and is then listed as a doubt.", "states": "All of these are r²SCAN+rVV10's, unless a key names another method. An atom's number is its place in the cell, and a bonded neighbour is any atom within about 1.3 times the sum of the covalent radii, which at a saddle can be a mere contact. Energies count from the surface before the step, with any arriving gas far away. An imaginary wavenumber is from DFT's curvature along a direction that the optimiser's model gave, so its size is a lower limit. Atoms' moments are Hirshfeld's. Where a molecule has no bound empty level, its LUMO is a state of its box. The dipole is the whole cell's, and is positive where its positive end is on top. Lists of vibrations hold the other atoms still, and so can give a smaller imaginary one. Positions are those of the molecule and the atoms that hold it, with the vacuum along +z."}, "known_errors": ["This method's transition states missed our check against measurements: r²SCAN+rVV10 put 18 of 19, mostly of small molecules on silicon and metals, lower against the gas than experiments do, and was off by 0.38 eV on average (76% of their mean size, or 3.7 decades in a rate at 250 °C), and rev-vdW-DF2 by 0.30 eV (59%). A second check judged r²SCAN+rVV10's mean errors by pass marks that we fixed beforehand. Its measurements are mostly of small molecules, and its desorptions mostly of weakly bound ones, near 200 K. The 55 free-energy barriers to desorption from metals were 22% off, mostly too high, which passes, but is no better than guessing one value for all (rev-vdW-DF2 was 30% off, mostly too low, and misses). Without Au and Ag r²SCAN+rVV10's error is 32%, which would miss. The 31 on bare oxides and graphite were 18% off, which passes (rev-vdW-DF2 was 29% off, and misses). The 20 prefactors of desorption were 1.5 decades off, mostly too high, which only just passes, but is no better than guessing one value for all. The 16 free-energy barriers to a first reaction on metals were 26% off, mostly too low, which misses (rev-vdW-DF2 was 26% off, mostly too low, and misses). The 14 free-energy barriers to a layer's decomposition on metals were 51% off, mostly too high, which misses, and is no better than guessing one value for all (rev-vdW-DF2 was 50% off, and misses). The worst was four times too high, in a perfect layer that left its fragments no free site, and 3 more layers gave no value. The 10 chances that a precursor reacts at a collision were 4.2 decades off, too high in 8, which misses, and is no better than guessing one value for all (rev-vdW-DF2 was 4.0 decades off, too high in 8, and misses). About half of those references are our estimates from the dose that saturates a face, whereas the calculation is for its best site. The 12 chances that H₂ or CH₄ reacts at a collision with a metal were 1.6 decades off, too high in 12, which passes (rev-vdW-DF2 was 1.0 decades off, too high in 10, and passes). The 43 full layers' densities were 27% off, which misses. On metals the outcome was right for 42 of 43 molecules that react on heating, and 18 of 27 that leave whole, which misses. Another 5 of its slowest cases hadn't ended. No rate was checked for a precursor of Mo, Ru or Hf, on a native oxide, or for any precursor on a layer.", "Outside the rates, energies are electronic ones, extrapolated to no smearing, with no zero-point, thermal or entropy terms and no spin–orbit coupling. They hold for this slab and coverage, and the slab's size wasn't varied for this case.", "The layer is one small, perfect patch, and its neighbours' rearranging adds noise to every energy. A molecule beside a gap, a step or an earlier loss may go much sooner. One that has made further bonds to the face or to its neighbours, which this layer leaves out, may go much later.", "These are calculated steps on ideal slabs, and no forecast of whether or where a film grows, even where the methods agree. A rule that we built on such steps called 22 of 50 published cases of selective deposition rightly (44%), where always saying “no selectivity” gets 25."], "doubts": ["Some of these results are doubtful; see the notes after them."], "reactions": [{"sort": "loss of an alkene", "equation": "C₃H₇O* → C₃H₆ + O* + H*", "reacting_bonds": {"where_the_path's_search_began": "with a hydrogen going to an N atom bonded to five Ti, for the second molecule that was tried", "bonds_to_form": ["H253–N159"], "bonds_to_break": ["O252–C250", "C249–H253"]}, "outcome": "Two saddles were found on the path.", "reference": "Its energies count from another form of the surface, 0.03 eV below the prepared one in r²SCAN+rVV10.", "values": [{"quantity": "energy of the highest saddle, from the surface before it", "eV": {"r²SCAN+rVV10": 1.87, "optB88-vdW": 1.83, "rev-vdW-DF2": 1.83, "RPBE": 1.99}, "agreement": "The slab's 3 methods with dispersion agree on the sign, and span 0.04 eV, or 2% of r²SCAN+rVV10's value. RPBE, without dispersion, has the same sign as r²SCAN+rVV10."}, {"quantity": "reaction energy with all the products on the surface, from the surface before it"}, {"quantity": "reaction energy with the by-product in the gas, from the surface before it"}, {"quantity": "desorption energy of the by-product, which includes the surface's relaxation afterwards, with no barrier searched for", "eV": {"r²SCAN+rVV10": 0.26, "optB88-vdW": 0.22, "rev-vdW-DF2": 0.08, "RPBE": -1.49}, "agreement": "The slab's 3 methods with dispersion agree on the sign, and span 0.18 eV, or 69% of r²SCAN+rVV10's value. RPBE, without dispersion, has the opposite sign to r²SCAN+rVV10."}], "states": [{"state": "the path's start", "is": "a minimum", "energy_eV": 0.0, "lengths_Å": {"H253–N159": 2.84, "O252–C250": 1.41, "C249–H253": 1.09}}, {"state": "saddle 1", "is": "a saddle", "energy_eV": 1.47, "lengths_Å": {"H253–N159": 1.21, "O252–C250": 1.44, "C249–H253": 1.57}, "angles_deg": {"C249–H253–N159": 169}, "imaginary_wavenumber_per_cm": 1036, "bonded_neighbours_Å": {"N159": "H253 1.21, Ti89 2.12, Ti124 2.13, Ti123 2.22, Ti128 2.23, Ti129 2.23", "C249": "H255 1.09, H254 1.10, C250 1.51, Ti128 2.30", "C250": "H256 1.09, O252 1.44, C249 1.51, C251 1.52", "O252": "C250 1.44, Ti129 1.82", "H253": "N159 1.21, Ti128 1.92"}, "bader_charges_e": {"N159": -1.68, "C249": -0.41, "C250": 0.54, "O252": -1.11, "H253": 0.35}, "work_function_eV": 2.99, "dipole_e_Å": -0.51, "other_bonds_since_the_reactants": "Ti128–C249 and Ti128–H253 formed"}, {"state": "intermediate 1", "is": "a minimum", "energy_eV": 1.33, "lengths_Å": {"H253–N159": 1.04, "O252–C250": 1.44, "C249–H253": 2.07}, "other_bonds_since_the_reactants": "Ti128–C249 formed"}, {"state": "saddle 2", "is": "a saddle", "energy_eV": 1.87, "lengths_Å": {"H253–N159": 1.03, "O252–C250": 1.93, "C249–H253": 2.29}, "angles_deg": {"C249–H253–N159": 135}, "imaginary_wavenumber_per_cm": 408, "bonded_neighbours_Å": {"N159": "H253 1.03, Ti124 2.18, Ti89 2.19, Ti123 2.24, Ti129 2.24, Ti128 2.26", "C249": "H255 1.08, H254 1.09, C250 1.40, Ti128 2.35", "C250": "H256 1.08, C249 1.40, C251 1.49", "O252": "Ti129 1.71", "H253": "N159 1.03"}, "bader_charges_e": {"N159": -1.69, "C249": -0.32, "C250": 0.13, "O252": -0.97, "H253": 0.42}, "work_function_eV": 2.96, "dipole_e_Å": -0.48, "other_bonds_since_the_reactants": "Ti128–C249 formed"}, {"state": "the path's end", "is": "a minimum", "energy_eV": 1.5, "lengths_Å": {"H253–N159": 1.03, "O252–C250": 2.68, "C249–H253": 2.67}, "bonded_neighbours_Å": {"N159": "H253 1.03, Ti124 2.21, Ti129 2.24, Ti128 2.24, Ti123 2.24, Ti89 2.25", "C249": "H255 1.08, H254 1.09, C250 1.34", "C250": "H256 1.08, C249 1.34, C251 1.49", "O252": "Ti129 1.65", "H253": "N159 1.03"}, "bader_charges_e": {"N159": -1.69, "C249": -0.16, "C250": 0.0, "O252": -0.97, "H253": 0.41}, "work_function_eV": 3.01, "dipole_e_Å": -0.53}, {"state": "the surface after the step", "is": "a minimum", "lengths_Å": {"H253–N159": 1.03}, "bonded_neighbours_Å": {"N159": "H253 1.03, Ti129 2.20, Ti89 2.20, Ti124 2.22, Ti128 2.22, Ti123 2.24", "O252": "Ti129 1.65", "H253": "N159 1.03"}, "bader_charges_e": {"N159": -1.69, "O252": -0.98, "H253": 0.42}, "work_function_eV": 3.07, "dipole_e_Å": -0.58}, {"state": "the leaving gas", "is": "a molecule of C₃H₆", "bonded_neighbours_Å": {"C249": "H254 1.08, H255 1.08, C250 1.33", "C250": "H256 1.09, C249 1.33, C251 1.49"}, "bader_charges_e": {"C249": -0.04, "C250": -0.02}, "homo_lumo_gap_eV": {"r²SCAN+rVV10": 6.02}}], "vibrations_at_its_top": {"method": "r²SCAN+rVV10, harmonic, with imaginary wavenumbers written as negative", "moving_atoms": "C3H7NO", "zero_point_energy_less_the_reactants_eV": -0.11, "wavenumbers_per_cm": [3234, 3203, 3184, 3123, 3091, 3082, 3001, 1489, 1475, 1456, 1387, 1356, 1258, 1193, 1113, 1007, 972, 919, 832, 732, 718, 630, 590, 478, 463, 441, 427, 398, 294, 263, 239, 226, 196, 152, 81, -400]}, "positions_Å": {"saddle 2": "Ti89 0.65 8.67 10.24; Ti123 -1.48 9.41 12.57; Ti124 1.36 10.78 12.22; Ti128 -0.03 6.58 12.35; Ti129 2.76 8.00 12.67; N159 0.65 8.73 12.42; C249 0.06 6.70 14.70; C250 1.26 6.92 15.39; C251 1.32 7.82 16.58; O252 2.52 7.95 14.36; H253 0.63 8.52 13.43; H254 -0.17 5.65 14.54; H255 -0.78 7.33 14.96; H256 1.95 6.08 15.41; H257 2.34 8.04 16.87; H258 0.79 8.75 16.38; H259 0.81 7.33 17.42", "the surface after the step": "Ti89 0.67 8.69 10.21; Ti123 -1.45 9.40 12.54; Ti124 1.37 10.78 12.21; Ti128 -0.03 6.59 12.21; Ti129 2.73 8.00 12.78; N159 0.67 8.69 12.41; O252 2.55 8.05 14.42; H253 0.63 8.68 13.44"}}, {"sort": "O–C scission", "equation": "C₃H₇O* → C₃H₇* + O*", "reacting_bonds": {"where_the_path's_search_began": "with the C brought to a Ti atom bonded to five N, for the third molecule that was tried", "bonds_to_break": ["O175–C173"], "pairs_that_the_search_drew_together": ["C173–Ti135"]}, "outcome": "One saddle was found on the path.", "reference": "Its energies count from another form of the surface, 0.09 eV below the prepared one in r²SCAN+rVV10.", "values": [{"quantity": "energy of the highest saddle, from the surface before it", "eV": {"r²SCAN+rVV10": 1.68, "optB88-vdW": 1.61, "rev-vdW-DF2": 1.7, "RPBE": 1.6}, "agreement": "The slab's 3 methods with dispersion agree on the sign, and span 0.09 eV, or 5% of r²SCAN+rVV10's value. RPBE, without dispersion, has the same sign as r²SCAN+rVV10."}, {"quantity": "reaction energy with all the products on the surface, from the surface before it"}], "notes": ["The search met a form of the surface 0.09 eV below the one that it began from, and energies count from the lower. A state that doesn't share that form may be too high by about as much.", "Where two minima follow each other on the path, the saddle between them wasn't located. They can differ in conformation or in bonding."], "states": [{"state": "the saddle", "is": "a saddle", "energy_eV": 1.68, "lengths_Å": {"O175–C173": 2.26, "C173–Ti135": 3.87}, "imaginary_wavenumber_per_cm": 297, "bonded_neighbours_Å": {"Ti135": "N115 2.01, N152 2.11, N147 2.11, N153 2.12, N141 2.12", "C173": "H179 1.08, C174 1.47, C172 1.48", "O175": "Ti136 1.67"}, "bader_charges_e": {"Ti135": 1.87, "C173": 0.05, "O175": -0.95}, "moments_muB": {"cell": 0.65, "Ti135": 0.01, "C173": 0.4, "O175": -0.01}, "work_function_eV": 2.95, "dipole_e_Å": -0.47}, {"state": "the path's end", "is": "a minimum", "lengths_Å": {"O175–C173": 3.05, "C173–Ti135": 4.66}, "bonded_neighbours_Å": {"Ti135": "N115 1.99, N153 2.11, N141 2.11, N152 2.11, N147 2.11", "C173": "H179 1.08, C172 1.48, C174 1.49", "O175": "Ti136 1.64"}, "bader_charges_e": {"Ti135": 1.89, "C173": -0.06, "O175": -0.96}, "moments_muB": {"cell": 0.99, "Ti135": 0.0, "C173": 0.64, "O175": 0.0}, "work_function_eV": 3.15, "dipole_e_Å": -0.67}]}, {"sort": "loss of a β hydrogen", "equation": "C₃H₇O* → C₃H₆O + H*", "reacting_bonds": {"where_the_path's_search_began": "with that hydrogen brought to a Ti atom bonded to five N and one O, for the second molecule that was tried", "bonds_to_break": ["C250–H256"], "pairs_that_the_search_drew_together": ["H256–Ti129"], "bonds_free_to_break_or_stay": ["O252–Ti129"]}, "outcome": "One saddle was found on the path.", "reference": "Its energies count from another form of the surface, 0.10 eV below the prepared one in r²SCAN+rVV10.", "values": [{"quantity": "energy of the highest saddle, from the surface before it", "eV": {"r²SCAN+rVV10": 1.97, "optB88-vdW": 1.86, "rev-vdW-DF2": 1.85, "RPBE": 1.87}, "agreement": "The slab's 3 methods with dispersion agree on the sign, and span 0.12 eV, or 6% of r²SCAN+rVV10's value. RPBE, without dispersion, has the same sign as r²SCAN+rVV10."}, {"quantity": "reaction energy with all the products on the surface, from the surface before it"}, {"quantity": "reaction energy with the by-product in the gas, from the surface before it"}, {"quantity": "desorption energy of the by-product, which includes the surface's relaxation afterwards, with no barrier searched for", "eV": {"r²SCAN+rVV10": 1.05, "optB88-vdW": 0.99, "rev-vdW-DF2": 0.79, "RPBE": -1.21}, "agreement": "The slab's 3 methods with dispersion agree on the sign, and span 0.26 eV, or 25% of r²SCAN+rVV10's value. RPBE, without dispersion, has the opposite sign to r²SCAN+rVV10."}], "notes": ["The search met a form of the surface 0.10 eV below the one that it began from, and energies count from the lower. A state that doesn't share that form may be too high by about as much."], "states": [{"state": "the saddle", "is": "a saddle", "energy_eV": 1.97, "lengths_Å": {"C250–H256": 1.96, "H256–Ti129": 3.14, "O252–Ti129": 2.04}, "imaginary_wavenumber_per_cm": 516, "bonded_neighbours_Å": {"Ti129": "O252 2.04, N153 2.07, N109 2.08, N147 2.12, N160 2.12, N159 2.17", "C250": "O252 1.26, C251 1.50, C249 1.50", "O252": "C250 1.26, Ti129 2.04", "H256": "Ti124 1.88"}, "bader_charges_e": {"Ti129": 1.98, "C250": 0.93, "O252": -1.26, "H256": -0.43}, "work_function_eV": 2.82, "dipole_e_Å": -0.35, "other_bonds_since_the_reactants": "Ti124–H256 formed"}, {"state": "the path's end", "is": "a minimum", "energy_eV": 1.79, "lengths_Å": {"C250–H256": 2.75, "H256–Ti129": 3.38, "O252–Ti129": 2.11}, "bonded_neighbours_Å": {"Ti129": "N109 2.07, N153 2.09, N160 2.11, N147 2.13, N159 2.14, O252 2.11", "C250": "O252 1.23, C251 1.48, C249 1.49", "O252": "C250 1.23, Ti129 2.11", "H256": "Ti124 1.75"}, "bader_charges_e": {"Ti129": 1.96, "C250": 0.99, "O252": -1.24, "H256": -0.5}, "work_function_eV": 2.74, "dipole_e_Å": -0.27, "other_bonds_since_the_reactants": "Ti124–H256 formed"}, {"state": "the surface after the step", "is": "a minimum", "lengths_Å": {"H256–Ti129": 3.3}, "bonded_neighbours_Å": {"Ti129": "N109 1.97, N153 2.09, N160 2.09, N159 2.12, N147 2.12", "H256": "Ti124 1.76"}, "bader_charges_e": {"Ti129": 1.89, "H256": -0.5}, "work_function_eV": 2.98, "dipole_e_Å": -0.49, "other_bonds_since_the_reactants": "Ti124–H256 formed"}]}], "rates": {"about": "Rates are by transition-state theory, from each named method's energies on r²SCAN+rVV10's structures, with a value for each temperature. The spread is the range of the methods' logarithms. rev-vdW-DF2 and optB88-vdW are close kin, so their agreement shows little. Gases are ideal, with their translation, rigid rotation, symmetry number and spin. Calculated vibrations are r²SCAN+rVV10's harmonic ones, of the whole molecule and of the surface's light atoms that it engages. A small imaginary one counts as real, and any under 50 cm⁻¹ is raised to that. Estimated vibrations come from a rule of ours, which turns a gas's rigid motions into soft vibrations and is fitted to calculated ones, so their prefactors are only typical ones. On 919 calculated states, most of them outside that fit, it misses the free energy's thermal part by 12% on average (about 13-fold in a rate at 280 °C), and by far more with bulky ligands, so it's shifted to match a like calculated state where there is one. Every site is taken to cover 0.2 nm², to match the calculated one, to ignore its neighbours and to trap each molecule that strikes it while it's empty. Desorption follows from that by detailed balance. “At once” marks a constant over kT/h, about 10¹³ s⁻¹, where this theory fails and no spread is given. A reaction's rate is how fast an unreacted site is converted for good, if that were its only reaction. A product can fall back until its by-product leaves, or until a further step uses it up, which is assumed to take a second. Only the time that a site spends unreacted is counted, so a rate can exceed that step's. A layer's group that leaves as a molecule counts as lost only once it's in the gas. Tunnelling, other conformers and a weakly bound molecule's free gliding are left out, so the spread isn't the whole error. These are single steps on an ideal face, and not rates of growth.", "celsius": [150, 250, 350, 450], "reactions": [{"equation": "C₃H₇O* → C₃H₆ + O* + H*", "vibrations": "calculated and estimated", "over_its_transition_state": {"log10_prefactor_per_second_at_250_C": 13.2, "arrhenius_activation_energy_eV_at_250_C": {"r²SCAN+rVV10": 1.8, "rev-vdW-DF2": 1.77, "optB88-vdW": 1.77}, "log10_rate_constant_per_second": {"r²SCAN+rVV10": [-8.2, -4.1, -1.3, 0.7], "rev-vdW-DF2": [-7.8, -3.8, -1.0, 1.0], "optB88-vdW": [-7.8, -3.8, -1.0, 0.9], "spread": [0.4, 0.3, 0.3, 0.3]}}, "desorption_of_its_by_product": "at once"}, {"equation": "C₃H₇O* → C₃H₇* + O*", "note": "By r²SCAN+rVV10 at 150 °C its product mostly falls back, so its rate rests on the assumed further step, and would be higher if that is quicker, as when its parts move apart on the metal or one of them desorbs.", "vibrations": "calculated and estimated", "over_its_transition_state": {"log10_prefactor_per_second_at_250_C": 13.6, "log10_rate_constant_per_second": {"r²SCAN+rVV10": [-5.8, -2.1, 0.4, 2.3], "rev-vdW-DF2": [-6.0, -2.2, 0.3, 2.2], "optB88-vdW": [-5.0, -1.4, 1.0, 2.8], "spread": [1.0, 0.8, 0.7, 0.6]}}}, {"equation": "C₃H₇O* → C₃H₆O + H*", "vibrations": "estimated", "over_its_transition_state": {"log10_prefactor_per_second_at_250_C": 13.6, "log10_rate_constant_per_second": {"r²SCAN+rVV10": [-8.5, -4.3, -1.4, 0.7], "rev-vdW-DF2": [-7.1, -3.2, -0.5, 1.5], "optB88-vdW": [-7.3, -3.3, -0.6, 1.4], "spread": [1.4, 1.1, 0.9, 0.8]}}}]}, "notes_on_the_results": {"doubts": ["In C₃H₇O* → C₃H₇* + O* nothing was followed to the gas. Its products lie where the path ended, which may be far above their lowest places. So the molecule may decompose nearly as fast as it crosses that top."]}, "run_times": ["r²SCAN+rVV10 relaxation, with the learned potential PET-MAD choosing the steps, 6 runs (249 to 259 atoms): 275 to 2,490 s each on 16 vCPUs (AMD EPYC, Intel Xeon).", "r²SCAN+rVV10 single point, with a search for lower electronic states, 14 runs (250 to 259 atoms): 1,164 to 4,307 s each on 16 vCPUs (AMD EPYC, Intel Xeon).", "search for the step's paths with the learned potential PET-MAD and D3(BJ), 3 runs (259 atoms): 5,606 to 8,525 s each on 32 vCPUs (AMD EPYC, Intel Xeon).", "r²SCAN+rVV10 search for saddles and their ends in the DFT code, with the learned potential PET-MAD choosing the steps, 3 runs (259 atoms): 6,857 to 44,219 s each on 16 vCPUs (AMD EPYC, Intel Xeon).", "a run of the DFT code that needed more memory, 3 runs (249 to 259 atoms): 846 to 1,468 s each on 16 vCPUs (AMD EPYC, Intel Xeon).", "r²SCAN+rVV10 single point, with a search for lower electronic states, 7 runs (249 to 259 atoms): 380 to 2,022 s each on 32 vCPUs (AMD EPYC, Intel Xeon).", "r²SCAN+rVV10 relaxation of a molecule in the DFT code, with the learned potential PET-MAD choosing the steps, 2 runs (9 to 10 atoms): 15 to 66 s each on 8 vCPUs (AMD EPYC, Intel Xeon).", "r²SCAN+rVV10 single point of a molecule in the DFT code, with a search for lower electronic states, 2 runs (9 to 10 atoms): 21 to 102 s each on 8 vCPUs (AMD EPYC, Intel Xeon).", "rev-vdW-DF2 single point of a molecule in the DFT code, with a search for lower electronic states, 2 runs (9 to 10 atoms): 16 to 60 s each on 8 vCPUs (AMD EPYC, Intel Xeon).", "optB88-vdW single point of a molecule in the DFT code, with a search for lower electronic states, 2 runs (9 to 10 atoms): 18 to 67 s each on 8 vCPUs (AMD EPYC, Intel Xeon).", "RPBE single point of a molecule in the DFT code, with a search for lower electronic states, 2 runs (9 to 10 atoms): 10 to 31 s each on 8 vCPUs (AMD EPYC, Intel Xeon).", "rev-vdW-DF2 single point, with a search for lower electronic states, 3 runs (259 atoms): 435 to 1,108 s each on 16 vCPUs (AMD EPYC, Intel Xeon).", "optB88-vdW single point, with a search for lower electronic states, 3 runs (259 atoms): 895 to 2,711 s each on 16 vCPUs (AMD EPYC, Intel Xeon).", "RPBE single point, with a search for lower electronic states, 3 runs (259 atoms): 500 to 1,851 s each on 16 vCPUs (AMD EPYC, Intel Xeon).", "rev-vdW-DF2 single points on 3 structures in the DFT code, with a search for lower electronic states (259 atoms): 1,667 s on 16 vCPUs (AMD EPYC).", "optB88-vdW single points on 3 structures in the DFT code, with a search for lower electronic states (259 atoms): 6,378 s on 16 vCPUs (Intel Xeon).", "RPBE single points on 3 structures in the DFT code, with a search for lower electronic states (259 atoms): 1,925 s on 16 vCPUs (AMD EPYC).", "r²SCAN+rVV10 search for saddles and their ends in the DFT code, with the learned potential PET-MAD choosing the steps (259 atoms): 36,754 s on 32 vCPUs (Intel Xeon).", "rev-vdW-DF2 single points on 2 structures in the DFT code, with a search for lower electronic states (259 atoms): 541 s on 32 vCPUs (AMD EPYC).", "optB88-vdW single points on 2 structures in the DFT code, with a search for lower electronic states (259 atoms): 473 s on 32 vCPUs (AMD EPYC).", "RPBE single points on 2 structures in the DFT code, with a search for lower electronic states (259 atoms): 550 s on 32 vCPUs (AMD EPYC).", "rev-vdW-DF2 single points on 4 structures in the DFT code, with a search for lower electronic states (259 atoms): 1,498 s on 16 vCPUs (AMD EPYC).", "optB88-vdW single points on 4 structures in the DFT code, with a search for lower electronic states (259 atoms): 2,422 s on 16 vCPUs (AMD EPYC).", "RPBE single points on 4 structures in the DFT code, with a search for lower electronic states (259 atoms): 2,775 s on 16 vCPUs (AMD EPYC).", "r²SCAN+rVV10 force constants by finite differences in the DFT code (259 atoms): 2,998 s on 32 vCPUs (Intel Xeon).", "r²SCAN+rVV10 force constants by finite differences in the DFT code, 3 runs (259 atoms): 3,691 to 9,605 s each on 16 vCPUs (AMD EPYC, Intel Xeon)."]}